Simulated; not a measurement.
{"material": "amorphous Ge₁₄Te₅₀Se₃₆", "nominal_atomic_percent": {"Ge": 14.0, "Se": 36.0, "Te": 50.0}, "how_its_cells_were_made": "A learned potential (a NEP) cooled 6 melts of about 100 atoms (starting temperature 1200 K) at 0.7 K/ps, under 0.3 GPa, and another, PET-MAD, annealed them. VASP, in r²SCAN+rVV10 without spin, then relaxed each glass's atoms and volume at 0 K. The melts were cooled under a load, which was chosen to bring six trial glasses near their measured densities. So fast a quench leaves more disorder than a real glass has, and the composition may really crystallise or unmix.", "caution": "Some of these results are doubtful; see the notes after them.", "cell": "Number 6 of 6. One cell's values scatter about the glass's.", "atoms_in_the_cell": {"Ge": 14, "Se": 36, "Te": 50}, "structure": {"method": "A learned potential's quench, last relaxed in r²SCAN+rVV10 by our DFT code.", "cubic_cell_side_angstrom": 15.001, "positions_angstrom": {"Ge": [[12.23, 14.09, 11.17], [10.77, 6.49, 8.06], [13.56, 6.05, 13.44], [4.69, 3.44, 0.66], [6.83, 14.79, 7.7], [5.32, 3.0, 7.25], [8.59, 14.58, 10.79], [1.01, 8.39, 12.01], [3.07, 5.64, 7.19], [12.45, 8.46, 10.84], [0.06, 3.41, 7.68], [2.4, 1.95, 13.29], [10.68, 1.49, 13.45], [11.93, 3.55, 5.87]], "Se": [[1.02, 1.59, 0.24], [13.2, 3.84, 13.95], [6.91, 12.92, 11.16], [12.94, 7.39, 8.76], [3.66, 3.85, 5.77], [1.34, 5.09, 8.76], [11.26, 2.07, 4.11], [3.72, 14.98, 12.92], [8.61, 0.37, 13.01], [11.88, 12.56, 12.95], [1.72, 12.05, 7.74], [2.25, 8.34, 9.96], [14.15, 9.84, 11.79], [4.76, 0.7, 6.99], [11.0, 10.32, 10.56], [10.82, 5.64, 5.78], [5.05, 3.82, 9.42], [14.27, 4.01, 5.52], [9.22, 2.92, 3.25], [7.71, 1.25, 9.35], [10.46, 13.7, 9.64], [11.56, 2.45, 7.95], [7.06, 3.33, 0.8], [13.21, 3.58, 9.17], [2.98, 13.96, 4.44], [0.59, 11.33, 14.85], [11.6, 7.01, 12.54], [1.21, 1.32, 7.57], [2.02, 4.22, 2.96], [7.54, 3.36, 6.48], [14.44, 13.8, 2.79], [1.77, 7.36, 6.13], [0.46, 6.07, 12.04], [14.09, 13.73, 9.74], [3.89, 3.76, 13.4], [12.42, 1.33, 11.86]], "Te": [[9.62, 4.68, 9.55], [8.3, 14.21, 5.56], [2.44, 9.07, 14.08], [5.55, 8.63, 4.79], [10.43, 8.89, 1.35], [12.58, 11.61, 7.28], [1.81, 12.48, 2.69], [2.9, 8.05, 3.98], [6.12, 12.35, 3.81], [14.73, 1.07, 3.88], [6.77, 6.12, 5.09], [14.57, 7.2, 0.77], [12.91, 6.03, 2.6], [4.38, 7.27, 12.93], [10.02, 3.96, 13.74], [13.25, 13.56, 14.87], [8.33, 12.01, 14.25], [4.89, 9.32, 7.5], [9.51, 12.68, 1.66], [11.42, 0.53, 0.75], [9.23, 8.44, 7.24], [2.56, 13.69, 14.99], [14.1, 10.09, 3.15], [4.0, 5.54, 1.99], [11.08, 11.49, 4.9], [0.19, 3.93, 1.09], [3.66, 11.93, 6.04], [6.37, 12.41, 8.71], [7.16, 6.04, 0.59], [3.68, 10.38, 10.15], [8.82, 9.27, 9.83], [5.1, 12.48, 14.81], [7.09, 1.88, 4.26], [6.63, 0.41, 1.49], [14.97, 10.32, 6.95], [1.26, 2.0, 10.98], [8.3, 10.63, 3.07], [1.15, 14.23, 11.23], [4.04, 1.18, 1.85], [5.17, 6.34, 8.6], [4.62, 10.81, 1.94], [7.57, 3.83, 12.35], [5.76, 9.38, 11.94], [14.35, 0.05, 6.43], [8.51, 6.54, 2.94], [8.03, 6.29, 11.17], [8.82, 9.27, 14.15], [12.2, 8.43, 4.16], [13.25, 10.03, 0.45], [9.08, 11.75, 6.86]]}}, "density": {"method": "The volume that VASP's r²SCAN+rVV10 gave after the learned potential's quench.", "known_error": "It was about 4% under the measured density in 32 chalcogenide glasses and films.", "g_per_cm3": 5.04}, "thermal_conductivity": {"method": "Calculated by the harmonic theory of Allen and Feldman, in r²SCAN+rVV10 without spin, by our plane-wave PAW DFT code. That relaxed the cell's atoms again at its volume, to 0.003 eV/Å, and found its force constants by perturbation theory, at 300 eV and Γ. They were interpolated to 4×4×4 wavevectors. The long-ranged forces of the Born charges are left out in this cell, where the filled and empty levels at that k-point, which may be a defect's, lie within 0.5 eV, and the levels there are smeared by 0.05 eV. A mode's diffusivity sums its couplings to the others by the heat flux, and we gave that sum's delta function a Gaussian's standard deviation of 0.3 meV, which is four spacings of the lower half of the modes. The modes have Bose–Einstein statistics, and the structure is frozen at every temperature. Anharmonicity, the long free paths of sound waves, any electrons' heat and a film's interfaces are left out.", "known_error": "It usually reads low, and it failed its check on changes. For about 35 chalcogenide glasses and films at room temperature, it gave a median of about 0.75 of the measured value, and 0.6 to 1.15 for eight in ten. Most bulk selenides read about 0.7, as did Ge₂Sb₂Te₅, the best-measured film, while one laboratory's films and two Te-rich glasses mostly read high. It followed the changes among bulk Ge–Ga–Se glasses, but among like tellurides it did worse than assuming none. Other temperatures are unchecked, and many such glasses soften or crystallise below 600 K.", "cautions": ["Some of these results are doubtful; see the notes after them."], "at_300_k_w_per_m_k": 0.13, "along_x_y_and_z_at_300_k_w_per_m_k": [0.147, 0.127, 0.116], "by_temperature_w_per_m_k": {"100 K": 0.123, "150 K": 0.127, "200 K": 0.129, "250 K": 0.13, "300 K": 0.13, "400 K": 0.131, "500 K": 0.131, "600 K": 0.131}, "notes_on_the_results": {"cautions": ["In this cell, some interpolated modes away from Γ are imaginary, and are left out."]}}, "notes_on_the_results": {"caution": ["Some or all of this glass's cells have partly unmixed, into domains about as wide as a cell. So the values can depend on the cell's size, and needn't be a uniform glass's. "]}, "run_times": ["r²SCAN+rVV10 relaxation, perturbation theory and Allen–Feldman sums in our DFT code (100 atoms): 3,729 s on 16 vCPUs (Intel Xeon)."]}